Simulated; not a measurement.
{"formula": "ZrNbCo2", "space_group": "P2_1/m", "property": "magnetic ordering temperature, exchange couplings and magnons", "method": {"name": "r²SCAN linear response, with a classical Monte Carlo", "program": "The DFT code and UppASD 6.0.2"}, "notes": ["The spins are turned slightly, with all the electrons free to relax, and the energy is mapped on E = −Σ J e·e over pairs of unit vectors, so a positive J favours parallel spins.", "The Curie–Weiss temperature is much rougher than an ordering temperature, and can have the wrong sign where couplings compete.", "A coupling's neighbours are the number of such pairs that an atom of its first site has, on average.", "An element's sites are numbered as they come in the structure.", "The remaining notes are on the crystal's structure and ground state.", "r²SCAN puts the magnetic metals Cr, Fe and Co too low in energy beside many of their compounds, so one that has been made can seem unstable, most of all where that element is among its competing phases.", "r²SCAN can give a metal moments that are too large, or that the real one lacks, and can choose the wrong order."], "caution": "Some of these results are doubtful; see the notes after them.", "structure": {"cell": {"a": 5.132, "b": 4.045, "c": 6.229, "beta": 108.56}, "sites": [["Zr", "2e", 0.2181, 0.25, 0.4246], ["Nb", "2e", 0.2244, 0.25, 0.9289], ["Co", "2e", 0.6681, 0.25, 0.2746], ["Co", "2e", 0.6836, 0.25, 0.8176]], "relaxed_in": "r²SCAN", "starting_structure": "a calculated one from the Alexandria database"}, "values": {"neel_temperature_K": 301, "mean_field_temperature_K": 400, "curie_weiss_temperature_K": -185, "model_keeps_the_order": true, "magnon_bandwidth_meV": 462, "fastest_magnon_speed_km_per_s": 130, "slowest_magnon_speed_km_per_s": 48, "mean_spins_with_what_they_induce_μB": {"Co1": 0.87, "Co2": 0.54}, "chief_couplings": [{"pair": "Co1–Co2", "distance_Å": 2.65, "neighbours": 2, "spins": "opposed", "J_meV": -6.6}, {"pair": "Co1–Co2", "distance_Å": 2.87, "neighbours": 1, "spins": "parallel", "J_meV": 12.7}, {"pair": "Co1–Co2", "distance_Å": 3.36, "neighbours": 1, "spins": "parallel", "J_meV": 22.3}, {"pair": "Co1–Co2", "distance_Å": 4.09, "neighbours": 2, "spins": "opposed", "J_meV": -7.4}, {"pair": "Co1–Co1", "distance_Å": 3.87, "neighbours": 2, "spins": "opposed", "J_meV": -9.2}, {"pair": "Co1–Co1", "distance_Å": 4.18, "neighbours": 2, "spins": "opposed", "J_meV": -6.7}, {"pair": "Co2–Co2", "distance_Å": 3.89, "neighbours": 2, "spins": "opposed", "J_meV": -11.3}, {"pair": "Co2–Co2", "distance_Å": 3.94, "neighbours": 2, "spins": "opposed", "J_meV": -8.5}]}, "ground_state": {"method": "r²SCAN", "program": "dft", "energy_above_hull_meV_per_atom": 77, "magnetic_order": "antiferromagnetic"}, "notes_on_the_results": {"notes": ["The state that began with all its spins parallel has moments of quite other sizes, and lies 32 meV per spin above this order in r²SCAN, which is far less than in the model. So its spins don't follow the model, and none of these values can be relied on.", "In this calculation it is a metal. The moments on Zr (0.10 μB) and Nb (0.20 μB) count as induced, and not as spins. Induced moments are by Hirshfeld's partitioning. The spins of Co1 are given the atoms' own moments, by Hirshfeld's partitioning, since the DFT code's figure for the moment that turns with each is much smaller, or of the other sign. The magnons depend on that choice, and are rough.", "All of one atom's couplings add up to: Co1 +95.6, Co2 +110 meV. In such a sum each counts as positive where it favours this order. The model fades them out between 12 and 24 Å, and each sum is of the faded ones, though the chief couplings are given whole. In the model, parallel spins lie 76 meV per spin above this order, with the structure held.", "In the model this order is stable against every small turn, so no spiral, canting or other order lies lower.", "Moments this small change their size as they turn, which the model leaves out, so the temperatures may be wrong by a factor of two or more.", "The magnons are from linear spin-wave theory without anisotropy. The higher magnons would be broadened by the electrons' spin flips. The model holds these small moments at a fixed size, so its magnons may be far off.", "The response is on a k-mesh of 768 points, with a smearing of 0.1 eV.", "A metal's distant couplings converge slowly. In our test on 142 metals of up to 16 atoms, by the force theorem, a k-mesh 1.5 times as fine, with the couplings faded out by 36 Å, changed the mean-field temperature by a median 1%. It changed those stiffnesses and magnon speeds that we would give as values by a median 3%, and one in ten by over 14%, and it reversed the order's stability against small turns in 9 of the metals."]}, "run_times": {"this_property": ["r²SCAN single point (8 atoms, 120 k-points, spin-polarised, light settings): 22 s on 4 vCPUs (AMD EPYC).", "r²SCAN single point with exchange couplings (8 atoms, 768 k-points, spin-polarised): 19 min on 16 vCPUs (Intel Xeon).", "UppASD, classical Heisenberg Monte Carlo temperature scan with the model's ground state and spin waves (4 spins and 3,766 couplings per cell, supercells of some thousands of spins): 6.2 min on 4 vCPUs (AMD EPYC).", "Together these used 5.5 vCPU-hours."]}}